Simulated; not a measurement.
{"material": "amorphous Ta₀.₉Zn₀.₁O₂.₃₅ on 4H-SiC", "family": "amorphous insulators on GaN and silicon carbide", "design": {"channel": "4H-SiC", "host": "Ta", "guest": "Zn", "share": 0.1, "nitrogen": 0}, "what": "one cell of amorphous Ta₀.₉Zn₀.₁O₂.₃₅", "formula": "Ta26Zn3O68", "method": "Quenched from the melt with the learned potential PET-MAD, which also gave the vibrations, and relaxed with its cell in r²SCAN (our DFT code). The gap with vibrations is from one snapshot, so its difference from the gap at rest is noisy. A gap is at Γ. It passes over one filled level for every 20 anions, and up to as many empty ones that are spread over fewer than ten atoms. The optical permittivity is from r²SCAN in VASP.", "check_against_measurements": {"summary": "Barriers for holes were compared with 18 photoemission values from three groups, mostly of simple oxides on GaN. A change of insulator within one group's values was 0.63 eV off, against 1.03 eV for predicting no change, but among the metal oxides alone it was hardly better than predicting no change. Barriers for electrons failed the same check (1.6 eV off, no better than no change), and oxynitrides, the interface's own dipole and the other properties are unchecked.", "properties": {"barrier for holes": {"bar": "missed, with an error in a change of 0.63 eV, where 0.5 was allowed and predicting no change gives 1.03", "least_change_taken_as_resolved": "0.65 eV"}}, "failed": {"barrier for electrons": "an error in a change of 1.63 eV, against a bar of 0.50 and 1.60 for predicting no change"}}, "known_limit": "Against 12 measured cases on GaN and SiC, ten of this method's conduction edges were within about 0.8 eV, as often high as low. MgO's was about 3 eV too low, and that of an oxide of Al and Ti 1.5 eV too high. So a change in the barrier for electrons between insulators was no better than predicting none.", "caveats": ["By our own rule, a cell is partly crystallised if its cations' strongest Bragg peak is over half a perfect crystal's. Glassy ones have 0.15 to 0.4 of it, and some lie between.", "The hybrid's gaps of these glasses can miss those of real films by about 2 eV either way. Silica's is 9.9 eV against a measured 8.9 (Afanas'ev and Stesmans, 2000), and MgO's barriers on GaN are 2.3 eV for holes and 0.1 for electrons, against a measured 1.2 and 2.8 (Supardan and colleagues, 2019)."], "quench_ps": 14.1, "partly_crystallised": false, "density_g_cm3": 6.673, "optical_permittivity_zz": 3.792, "gap_ev": {"r2scan": 3.98, "hse06": 5.058, "dielectric_dependent_pbe0": 5.955, "dielectric_dependent_pbe0_with_vibrations": 5.503}, "cations": {"Ta": {"anions_around": 5.423, "median_bond_angstrom": 1.937}, "Zn": {"anions_around": 4.0, "median_bond_angstrom": 1.962}}, "largest_force_left_ev_angstrom": 0.035, "structure_from_learned_potential": {"lattice_angstrom": [[11.415, 0.0, 0.0], [0.0, 11.415, 0.0], [0.0, 0.0, 11.415]], "sites_fractional": [["Ta", 0.1037, 0.7379, 0.6953], ["O", 0.3707, 0.6272, 0.6703], ["O", 0.4314, 0.2889, 0.6442], ["O", 0.2818, 0.0273, 0.3327], ["Ta", 0.0967, 0.2749, 0.2047], ["Ta", 0.6669, 0.7473, 0.1995], ["Zn", 0.1873, 0.0814, 0.961], ["Ta", 0.1411, 0.7654, 0.0257], ["O", 0.286, 0.6797, 0.0371], ["O", 0.8775, 0.8668, 0.9023], ["O", 0.484, 0.2298, 0.9662], ["Ta", 0.3423, 0.6897, 0.1964], ["O", 0.7304, 0.3395, 0.8842], ["O", 0.6789, 0.8037, 0.0482], ["O", 0.1582, 0.1455, 0.1197], ["Zn", 0.5052, 0.362, 0.8815], ["Ta", 0.378, 0.3899, 0.2199], ["O", 0.2304, 0.2366, 0.8969], ["Ta", 0.8145, 0.2713, 0.0035], ["O", 0.5224, 0.4408, 0.294], ["O", 0.6068, 0.8613, 0.3269], ["O", 0.0156, 0.8291, 0.4085], ["O", 0.2522, 0.1671, 0.56], ["O", 0.043, 0.3532, 0.5207], ["O", 0.0417, 0.0428, 0.5433], ["Ta", 0.5389, 0.1463, 0.0913], ["O", 0.2294, 0.425, 0.6322], ["O", 0.8854, 0.4294, 0.7135], ["Ta", 0.7224, 0.3819, 0.7063], ["Ta", 0.9881, 0.7601, 0.2499], ["Ta", 0.8536, 0.4806, 0.2395], ["O", 0.8629, 0.0303, 0.6693], ["O", 0.0187, 0.9459, 0.2107], ["O", 0.6997, 0.4486, 0.5592], ["Ta", 0.9281, 0.921, 0.5098], ["Ta", 0.6066, 0.4968, 0.4248], ["O", 0.4943, 0.0227, 0.2052], ["Ta", 0.4086, 0.1308, 0.6066], ["O", 0.2339, 0.7969, 0.622], ["O", 0.9468, 0.6098, 0.2971], ["Ta", 0.6295, 0.8164, 0.4919], ["O", 0.7846, 0.0014, 0.105], ["O", 0.0575, 0.5903, 0.6405], ["O", 0.5709, 0.7395, 0.6267], ["O", 0.7934, 0.8196, 0.5133], ["O", 0.9865, 0.8348, 0.651], ["Ta", 0.2248, 0.3845, 0.9382], ["O", 0.3562, 0.4416, 0.8346], ["O", 0.2387, 0.3269, 0.281], ["O", 0.6903, 0.2078, 0.1002], ["O", 0.9831, 0.3835, 0.2688], ["O", 0.1084, 0.4393, 0.8308], ["Ta", 0.0976, 0.193, 0.5144], ["O", 0.1828, 0.9157, 0.0491], ["Ta", 0.4671, 0.9781, 0.8451], ["Ta", 0.4082, 0.7879, 0.6523], ["O", 0.7393, 0.6025, 0.1857], ["O", 0.9277, 0.1848, 0.1632], ["O", 0.7198, 0.2244, 0.6672], ["O", 0.6477, 0.9778, 0.5687], ["O", 0.9539, 0.2324, 0.9209], ["O", 0.8275, 0.814, 0.2452], ["O", 0.8419, 0.408, 0.0858], ["O", 0.0772, 0.1782, 0.3546], ["O", 0.3535, 0.4202, 0.063], ["Ta", 0.8874, 0.0379, 0.2242], ["O", 0.3607, 0.8211, 0.2897], ["Ta", 0.956, 0.1188, 0.7946], ["Ta", 0.6973, 0.0545, 0.702], ["O", 0.5658, 0.011, 0.9826], ["Ta", 0.4277, 0.9659, 0.3438], ["O", 0.788, 0.0946, 0.8724], ["Ta", 0.7478, 0.9284, 0.9523], ["O", 0.9871, 0.7349, 0.0788], ["O", 0.0319, 0.2283, 0.6923], ["O", 0.1224, 0.3777, 0.0738], ["Zn", 0.1827, 0.0007, 0.206], ["O", 0.7484, 0.4243, 0.3456], ["O", 0.5729, 0.4435, 0.754], ["O", 0.4359, 0.8153, 0.8146], ["O", 0.6555, 0.9232, 0.8013], ["O", 0.5329, 0.1099, 0.7445], ["O", 0.6346, 0.6569, 0.4065], ["O", 0.1604, 0.7402, 0.2087], ["O", 0.452, 0.8591, 0.4941], ["O", 0.1252, 0.7377, 0.8575], ["Ta", 0.3834, 0.4566, 0.6647], ["O", 0.8565, 0.0249, 0.3879], ["O", 0.3399, 0.0251, 0.9183], ["Ta", 0.0496, 0.4243, 0.6734], ["O", 0.4733, 0.4839, 0.5195], ["O", 0.3217, 0.5511, 0.2728], ["O", 0.3814, 0.9769, 0.6787], ["O", 0.4695, 0.0955, 0.4626], ["O", 0.0706, 0.0274, 0.8455], ["O", 0.453, 0.2435, 0.1982], ["O", 0.5078, 0.6888, 0.173]]}, "structure_after_r2scan": {"lattice_angstrom": [[11.58, -0.122, 0.185], [-0.122, 11.62, -0.419], [0.185, -0.419, 11.093]], "sites_fractional": [["Ta", 0.1153, 0.7475, 0.672], ["O", 0.3444, 0.6436, 0.677], ["O", 0.4175, 0.304, 0.665], ["O", 0.2748, 0.0207, 0.3472], ["Ta", 0.0875, 0.268, 0.2327], ["Ta", 0.6872, 0.7389, 0.1738], ["Zn", 0.2101, 0.0888, 0.9673], ["Ta", 0.171, 0.7762, 0.0081], ["O", 0.3034, 0.6792, 0.0158], ["O", 0.8793, 0.9184, 0.8714], ["O", 0.51, 0.2595, 0.9673], ["Ta", 0.3673, 0.6922, 0.174], ["O", 0.749, 0.3279, 0.8738], ["O", 0.6991, 0.7907, 0.0141], ["O", 0.1631, 0.1496, 0.1328], ["Zn", 0.4855, 0.3861, 0.8852], ["Ta", 0.3632, 0.3994, 0.2261], ["O", 0.2403, 0.2377, 0.8925], ["Ta", 0.7924, 0.2406, 0.9922], ["O", 0.5094, 0.4254, 0.3035], ["O", 0.6288, 0.8391, 0.3125], ["O", 0.0004, 0.8024, 0.4005], ["O", 0.2411, 0.1534, 0.6049], ["O", 0.0254, 0.3283, 0.5653], ["O", 0.0412, 0.0211, 0.5143], ["Ta", 0.5119, 0.1543, 0.0823], ["O", 0.2169, 0.4376, 0.6222], ["O", 0.8781, 0.4562, 0.7204], ["Ta", 0.7243, 0.3861, 0.7089], ["Ta", 0.006, 0.7553, 0.2268], ["Ta", 0.858, 0.47, 0.2261], ["O", 0.8522, 0.0106, 0.6615], ["O", 0.0289, 0.9393, 0.2141], ["O", 0.6926, 0.4359, 0.5559], ["Ta", 0.9181, 0.9046, 0.5107], ["Ta", 0.6024, 0.4908, 0.4295], ["O", 0.4997, 0.0466, 0.2261], ["Ta", 0.4019, 0.1448, 0.6332], ["O", 0.238, 0.8073, 0.5851], ["O", 0.9614, 0.6036, 0.2449], ["Ta", 0.6246, 0.8144, 0.4845], ["O", 0.7888, 0.0053, 0.0932], ["O", 0.0584, 0.5988, 0.6268], ["O", 0.5507, 0.7498, 0.624], ["O", 0.7825, 0.8051, 0.5205], ["O", 0.9937, 0.8388, 0.6504], ["Ta", 0.2124, 0.3818, 0.9484], ["O", 0.3425, 0.4583, 0.8399], ["O", 0.2234, 0.3591, 0.2955], ["O", 0.6725, 0.2018, 0.1049], ["O", 0.9732, 0.3818, 0.2879], ["O", 0.0983, 0.4341, 0.8373], ["Ta", 0.0926, 0.1713, 0.5496], ["O", 0.2152, 0.9243, 0.0458], ["Ta", 0.4766, 0.9834, 0.8479], ["Ta", 0.3968, 0.7997, 0.6499], ["O", 0.7502, 0.5972, 0.1713], ["O", 0.9409, 0.1588, 0.2179], ["O", 0.7165, 0.2242, 0.6535], ["O", 0.6441, 0.9775, 0.5566], ["O", 0.9433, 0.1745, 0.9578], ["O", 0.8433, 0.815, 0.2102], ["O", 0.8476, 0.376, 0.0835], ["O", 0.1047, 0.1968, 0.3827], ["O", 0.342, 0.4265, 0.063], ["Ta", 0.8862, 0.0106, 0.2291], ["O", 0.3833, 0.8342, 0.2568], ["Ta", 0.9593, 0.0645, 0.8215], ["Ta", 0.6987, 0.0671, 0.6903], ["O", 0.5797, 0.0072, 0.9922], ["Ta", 0.4222, 0.9774, 0.35], ["O", 0.7592, 0.1021, 0.8648], ["Ta", 0.7339, 0.9316, 0.9449], ["O", 0.0143, 0.748, 0.0463], ["O", 0.0076, 0.1698, 0.7057], ["O", 0.1154, 0.3622, 0.083], ["Zn", 0.1842, 0.0084, 0.2104], ["O", 0.7396, 0.4354, 0.3306], ["O", 0.5939, 0.4547, 0.7783], ["O", 0.4183, 0.8303, 0.8237], ["O", 0.6395, 0.9294, 0.7916], ["O", 0.5311, 0.1154, 0.7505], ["O", 0.6228, 0.6466, 0.4149], ["O", 0.1726, 0.7459, 0.1937], ["O", 0.4523, 0.8659, 0.4847], ["O", 0.1515, 0.7561, 0.8334], ["Ta", 0.3614, 0.4747, 0.6685], ["O", 0.8446, 0.9963, 0.3926], ["O", 0.3852, 0.0651, 0.9685], ["Ta", 0.0401, 0.4475, 0.682], ["O", 0.4694, 0.4871, 0.5358], ["O", 0.3396, 0.5712, 0.2684], ["O", 0.3772, 0.9817, 0.6952], ["O", 0.4586, 0.1062, 0.4821], ["O", 0.1008, 0.0161, 0.8534], ["O", 0.4102, 0.2439, 0.1868], ["O", 0.5272, 0.6813, 0.1414]]}, "run_times": ["r²SCAN and HSE06 on the channel's crystal in our DFT code (8 atoms): 8 s on 16 vCPUs (Intel Xeon).", "melt, quench and vibrations of the glass with PET-MAD, 6 runs (97 atoms): 1,126 to 2,137 s each on 4 vCPUs (AMD EPYC, Intel Xeon).", "r²SCAN relaxation of the glass in our DFT code, 6 runs (97 atoms): 200 to 840 s each on 16 vCPUs (Intel Xeon).", "levels of the glass in our DFT code, once with HSE06 and twice with dielectric-dependent PBE0, 6 runs (97 atoms): 305 to 624 s each on 16 vCPUs (Intel Xeon).", "melt and quench of the insulator on the channel with PET-MAD, 10 runs (277 atoms): 1,338 to 4,144 s each on 16 vCPUs (AMD EPYC).", "r²SCAN relaxation of the stack in our DFT code, 10 runs (373 atoms): 227 to 545 s each on 16 vCPUs (Intel Xeon)."]}